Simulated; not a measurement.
{"formula": "Ti2RhGa3", "space_group": "P6_3/mmc", "property": "magnetic ground state among collinear orders", "method": {"name": "r²SCAN", "program": "dft", "known_error": "On metals with no moment on V to Ni or in an f shell in our tests, it told rightly whether a magnet has a net moment or is an antiferromagnet in 4 of 7, gave moments to 7 of 18 that have no magnetic order, and made weak magnets' moments several times too large. Its competing phases and elements may have used any of our builds. Put on one zero, their energies agreed within 0.13 meV per atom in nine of ten, but about one magnetic run in fifty ended in another state."}, "notes": ["The moments are spins alone, and a site's is that within a sphere whose radius is about 0.4 of its atom's shortest bond."], "caution": "Some of these results are doubtful; see the notes after them.", "structure": {"cell": {"a": 4.303, "c": 11.467}, "sites": [["Ti", "4e", 0, 0, 0.1315], ["Rh", "2c", "1/3", "2/3", 0.25], ["Ga", "2d", "1/3", "2/3", 0.75], ["Ga", "4f", "1/3", "2/3", 0.0249]], "relaxed_in": "r²SCAN", "starting_structure": "a calculated one from the Alexandria database"}, "values": {"magnetic_order": "antiferromagnetic", "kind_of_order_is_decided_in_this_method": true, "net_moment_μB_per_formula_unit": 0.0, "site_moments_μB": {"Ti": [0.49, -0.49]}, "list_of_orders": [{"order": "the ground state's order (spins opposed in all of the Ti–Ti pairs at 2.95 Å and 2/3 at 4.30 Å)", "energy_meV_per_magnetic_atom": -20}, {"order": "spins opposed in all of the Ti–Ti pairs at 2.95 Å and none at 4.30 Å (0.4 μB on Ti)", "energy_meV_per_magnetic_atom": -19.6}, {"order": "no moments", "energy_meV_per_magnetic_atom": 0}, {"order": "spins opposed in none of the Ti–Ti pairs at 2.95 Å and 2/3 at 4.30 Å", "energy_meV_per_magnetic_atom": 10.5}]}, "ground_state": {"method": "r²SCAN", "program": "dft", "energy_above_hull_meV_per_atom": 27}, "notes_on_the_results": {"notes": ["By their coarse meshes of k-points, the list's energies can be several meV off.", "Spins are parallel out to 2.72 Å, and opposed in all of the Ti–Ti pairs at 3.02 Å and in 2/3 at 4.30 Å. The spins form (102) layers 1.5 to 1.6 Å apart, two up and two down. Only some starts reach its moments, and DFT often gives such a metal moments that the real one lacks, so this one's may not be real.", "This is the lowest state found from 12 collinear starts. The list's distances and energies, per Ti, are from rougher runs with fewer k-points, on the structure relaxed from parallel spins. With the two compared states relaxed and with the full k-points, this state lies 28 meV per Ti below the state without moments."]}}